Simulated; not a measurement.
{"formula": "Na2CoMn2S6", "space_group": "C2/m", "property": "orbital make-up of the electronic states", "method": {"name": "r²SCAN, with Löwdin's projections of the states", "program": "our DFT code", "known_error": "In our tests on 61 crystals, our DFT code and VASP agreed within 0.05 eV on a centre and 1 point on a share nine times in ten, but another choice of orbitals often changes a share by 10 to 60% of itself, and typically moves a centre by 0.1 eV, or by 0.3 for an early metal's d and 0.7 for a metal's p."}, "notes": ["Our DFT code projects the states on free atoms' orbitals, made orthogonal by Löwdin's method, and our own script averages over energy, so counts and shares are approximate.", "A shell's centre is the mean energy of the middle 80% of its filled states, over all its element's atoms, and its marks are the means around their 10% and 90% points. Its count includes its share of the bonds, so a formally empty shell has one too.", "Energies are from the Fermi level, and states are counted down to −12 eV, or −17 for S 3p. A shell may have gaps between its marks, so its centre is a mean and needn't be a level. Weight in a distant band can pull a mark far out, and the centre too.", "Densities of states are of both spins, and are converged to about 5%, except beside narrow peaks and in dips. Those at the Fermi level are averaged over about 0.1 eV, so beside a steep edge they take in its tail.", "The rest of the states lies in shells that aren't named, such as most elements' outer s, or in no orbital, as between the atoms. Most metals' empty p shells aren't projected on, so their neighbours' counts and shares take in part of that weight.", "The remaining notes are on the crystal's structure and ground state.", "Without a U, r²SCAN can turn an insulating sulfide or selenide with moments into a metal, as r²SCAN did GaV₄S₈ in our tests, though most such metals had no gap in HSE06 either.", "r²SCAN can give a metal moments that are too large, or that the real one lacks, and can choose the wrong order."], "structure": {"cell": {"a": 6.007, "b": 10.26, "c": 6.978, "beta": 107.71}, "sites": [["Na", "4g", 0, 0.1709, 0], ["Co", "2c", 0, 0, 0.5], ["Mn", "4h", 0, 0.3321, 0.5], ["S", "4i", 0.2523, 0, 0.3111], ["S", "8j", 0.2233, 0.1605, 0.6935]], "relaxed_in": "r²SCAN", "starting_structure": "a calculated one from the Alexandria database"}, "values": {"filled_shells": {"Co 3d": {"electrons_per_atom": 7.6, "centre_eV": -2.23, "lower_mark_eV": -4.5, "upper_mark_eV": -1.1}, "Mn 3d": {"electrons_per_atom": 5.2, "centre_eV": -3.89, "lower_mark_eV": -5.4, "upper_mark_eV": -2.2}, "S 3p": {"electrons_per_atom": 4.8, "centre_eV": -3.65, "lower_mark_eV": -5.7, "upper_mark_eV": -1.5}}, "states_at_the_fermi_level_per_eV_per_atom": 0.3, "mean_states_per_eV_per_atom_in_ranges_from_the_fermi_level": {"−1.5 to 0 eV": 0.39, "−0.3 to 0 eV": 0.29, "0 to 0.3 eV": 0.3, "0 to 1.5 eV": 0.57}, "shares_at_the_fermi_level_percent": {"S 3p": 55, "Mn 3d": 31, "Co 3d": 6, "the rest": 7}, "states_at_the_fermi_level_per_eV_per_atom_of_its_element": {"Co 3d": 0.21, "Mn 3d": 0.5, "S 3p": 0.3}}, "ground_state": {"method": "r²SCAN", "program": "our DFT code", "energy_above_hull_meV_per_atom": 38, "magnetic_order": "ferromagnetic"}, "notes_on_the_results": {"notes": ["Within 1.5 eV of the Fermi level the density of states, per eV and atom and averaged over about 0.1 eV, is highest (1.11) at the lower end of that range. Unaveraged, it is under 0.002, as in a gap or a very light band, from about −0.68 to −0.38 eV.", "The remaining notes are on the crystal's structure and ground state.", "The ground state's Fermi level lies about 0.4 eV above a gap of about 0.3 eV, with 1 electron between them for every 11 atoms."]}, "run_times": {"this_property": ["Our DFT code, r²SCAN single point with density of states (11 atoms, 294 k-points, 1,690-point k-mesh for the density of states, spin-polarised): 1.7 min on 16 vCPUs (Intel Xeon)."]}}